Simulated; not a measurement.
{"series": "on hydroxylated monoclinic HfO₂(-111), with 2.3 terminal OH and 2.3 bridging OH per nm²: ZnEt₂ loses one Et after another, the first as it arrives from the gas", "what_changes": "the number of ligands already lost", "about": "These values are gathered from the members' own records, and the series may have further members that aren't given here. A pair of members is compared in the methods that have both. The methods disagree on it if two put it in opposite orders, each by more than any stated margin, and it's otherwise too close to tell if one is within that margin. Signs are counted likewise. A percentage is null where the mean size is within the margin. Agreement between methods doesn't show that they're right.", "quantities": [{"quantity": "the barrier from the lowest earlier minimum on the surface to the saddle, in eV", "methods_and_checks": ["Plane-wave PAW DFT on slabs in the DFT code, with no zero-point terms. A learned potential proposed the structures, r²SCAN+rVV10 converged them, and any other method is a single point on those. This sort of step missed our check against measurements. Against 4 measured apparent activation energies, of silanes with silica's OH and of water with Al–CH₃, with zero-point terms added, r²SCAN+rVV10 was off by 0.27 eV on average (31% of their mean size), and too low in 2. On the same structures the error was 0.26 eV (30%) in HSE06-D3(BJ), 0.28 eV (33%) in rev-vdW-DF2, 0.48 eV (56%) in RPBE. Of 5 differences over 0.3 eV between those cases, r²SCAN+rVV10 had the right sign in 3, and was off by 0.45 eV (55%) on average. One reference was measured in supercritical CO₂, and one is our slope through two measured rates. No barrier of a metal precursor, or on a nitride, was checked. As a rough test of energies, one molecule's ligand exchanges in r²SCAN+rVV10 released this share of a whole cycle's measured heat, which includes the film's condensation: 72% for Al₂O₃. RPBE has no dispersion term, so can put a state that dispersion binds, as it does a large adsorbed molecule, far too high. The methods' agreement is therefore also counted without it."], "members": [{"member": "0", "note": "Its own record lists a doubt.", "r²SCAN+rVV10": 1.03, "HSE06-D3(BJ)": 1.05, "rev-vdW-DF2": 0.85, "RPBE": 0.65, "ωB97M-V": 1.18}, {"member": "1", "r²SCAN+rVV10": 1.72, "HSE06-D3(BJ)": 1.81, "rev-vdW-DF2": 1.73, "RPBE": 1.84, "ωB97M-V": 1.95}], "agreement": {"margin": 0.03, "all methods but RPBE": {"on_each_member's_sign": {"agree": 2, "disagree": 0}, "on_each_pair's_order": {"agree": 1, "disagree": 0}}, "all methods": {"on_each_member's_sign": {"agree": 2, "disagree": 0}, "on_each_pair's_order": {"agree": 1, "disagree": 0}}, "HSE06-D3(BJ) against r²SCAN+rVV10": {"on_each_member's_sign": {"agree": 2, "disagree": 0}, "on_each_pair's_order": {"agree": 1, "disagree": 0}, "mean_difference": 0.055, "mean_absolute_difference_as_percent_of_the_mean_size": 4.0, "mean_absolute_difference_in_changes_between_members_as_percent_of_their_mean_size": 10.1}, "rev-vdW-DF2 against r²SCAN+rVV10": {"on_each_member's_sign": {"agree": 2, "disagree": 0}, "on_each_pair's_order": {"agree": 1, "disagree": 0}, "mean_difference": -0.085, "mean_absolute_difference_as_percent_of_the_mean_size": 6.9, "mean_absolute_difference_in_changes_between_members_as_percent_of_their_mean_size": 27.5}, "ωB97M-V against r²SCAN+rVV10": {"on_each_member's_sign": {"agree": 2, "disagree": 0}, "on_each_pair's_order": {"agree": 1, "disagree": 0}, "mean_difference": 0.19, "mean_absolute_difference_as_percent_of_the_mean_size": 13.8, "mean_absolute_difference_in_changes_between_members_as_percent_of_their_mean_size": 11.6}, "RPBE against r²SCAN+rVV10": {"on_each_member's_sign": {"agree": 2, "disagree": 0}, "on_each_pair's_order": {"agree": 1, "disagree": 0}, "mean_difference": -0.13, "mean_absolute_difference_as_percent_of_the_mean_size": 18.2, "mean_absolute_difference_in_changes_between_members_as_percent_of_their_mean_size": 72.5}}}, {"quantity": "the largest rise on the whole way from the reactants to the products, any desorption included, in eV", "methods_and_checks": ["Plane-wave PAW DFT on slabs in the DFT code, with no zero-point terms. A learned potential proposed the structures, r²SCAN+rVV10 converged them, and any other method is a single point on those. This sort of step missed our check against measurements. Against 4 measured apparent activation energies, of silanes with silica's OH and of water with Al–CH₃, with zero-point terms added, r²SCAN+rVV10 was off by 0.27 eV on average (31% of their mean size), and too low in 2. On the same structures the error was 0.26 eV (30%) in HSE06-D3(BJ), 0.28 eV (33%) in rev-vdW-DF2, 0.48 eV (56%) in RPBE. Of 5 differences over 0.3 eV between those cases, r²SCAN+rVV10 had the right sign in 3, and was off by 0.45 eV (55%) on average. One reference was measured in supercritical CO₂, and one is our slope through two measured rates. No barrier of a metal precursor, or on a nitride, was checked. As a rough test of energies, one molecule's ligand exchanges in r²SCAN+rVV10 released this share of a whole cycle's measured heat, which includes the film's condensation: 72% for Al₂O₃. RPBE has no dispersion term, so can put a state that dispersion binds, as it does a large adsorbed molecule, far too high. The methods' agreement is therefore also counted without it."], "members": [{"member": "0", "note": "Its own record lists a doubt.", "r²SCAN+rVV10": 1.03, "HSE06-D3(BJ)": 1.05, "rev-vdW-DF2": 0.85, "RPBE": 1.17, "ωB97M-V": 1.18}, {"member": "1", "r²SCAN+rVV10": 1.72, "HSE06-D3(BJ)": 1.81, "rev-vdW-DF2": 1.73, "RPBE": 1.84, "ωB97M-V": 1.95}], "agreement": {"margin": 0.03, "all methods but RPBE": {"on_each_member's_sign": {"agree": 2, "disagree": 0}, "on_each_pair's_order": {"agree": 1, "disagree": 0}}, "all methods": {"on_each_member's_sign": {"agree": 2, "disagree": 0}, "on_each_pair's_order": {"agree": 1, "disagree": 0}}, "HSE06-D3(BJ) against r²SCAN+rVV10": {"on_each_member's_sign": {"agree": 2, "disagree": 0}, "on_each_pair's_order": {"agree": 1, "disagree": 0}, "mean_difference": 0.055, "mean_absolute_difference_as_percent_of_the_mean_size": 4.0, "mean_absolute_difference_in_changes_between_members_as_percent_of_their_mean_size": 10.1}, "rev-vdW-DF2 against r²SCAN+rVV10": {"on_each_member's_sign": {"agree": 2, "disagree": 0}, "on_each_pair's_order": {"agree": 1, "disagree": 0}, "mean_difference": -0.085, "mean_absolute_difference_as_percent_of_the_mean_size": 6.9, "mean_absolute_difference_in_changes_between_members_as_percent_of_their_mean_size": 27.5}, "ωB97M-V against r²SCAN+rVV10": {"on_each_member's_sign": {"agree": 2, "disagree": 0}, "on_each_pair's_order": {"agree": 1, "disagree": 0}, "mean_difference": 0.19, "mean_absolute_difference_as_percent_of_the_mean_size": 13.8, "mean_absolute_difference_in_changes_between_members_as_percent_of_their_mean_size": 11.6}, "RPBE against r²SCAN+rVV10": {"on_each_member's_sign": {"agree": 2, "disagree": 0}, "on_each_pair's_order": {"agree": 1, "disagree": 0}, "mean_difference": 0.13, "mean_absolute_difference_as_percent_of_the_mean_size": 9.5, "mean_absolute_difference_in_changes_between_members_as_percent_of_their_mean_size": 2.9}}}, {"quantity": "the reaction energy, in eV", "methods_and_checks": ["Plane-wave PAW DFT on slabs in the DFT code, with no zero-point terms. A learned potential proposed the structures, r²SCAN+rVV10 converged them, and any other method is a single point on those. This sort of step missed our check against measurements. Against 4 measured apparent activation energies, of silanes with silica's OH and of water with Al–CH₃, with zero-point terms added, r²SCAN+rVV10 was off by 0.27 eV on average (31% of their mean size), and too low in 2. On the same structures the error was 0.26 eV (30%) in HSE06-D3(BJ), 0.28 eV (33%) in rev-vdW-DF2, 0.48 eV (56%) in RPBE. Of 5 differences over 0.3 eV between those cases, r²SCAN+rVV10 had the right sign in 3, and was off by 0.45 eV (55%) on average. One reference was measured in supercritical CO₂, and one is our slope through two measured rates. No barrier of a metal precursor, or on a nitride, was checked. As a rough test of energies, one molecule's ligand exchanges in r²SCAN+rVV10 released this share of a whole cycle's measured heat, which includes the film's condensation: 72% for Al₂O₃. RPBE has no dispersion term, so can put a state that dispersion binds, as it does a large adsorbed molecule, far too high. The methods' agreement is therefore also counted without it."], "members": [{"member": "0", "note": "Its own record lists a doubt.", "r²SCAN+rVV10": -1.83, "HSE06-D3(BJ)": -1.83, "rev-vdW-DF2": -1.53, "RPBE": -0.92, "ωB97M-V": -1.81}, {"member": "1", "r²SCAN+rVV10": 1.15, "HSE06-D3(BJ)": 1.25, "rev-vdW-DF2": 1.0, "RPBE": 0.51, "ωB97M-V": 1.29}], "agreement": {"margin": 0.03, "all methods but RPBE": {"on_each_member's_sign": {"agree": 2, "disagree": 0}, "on_each_pair's_order": {"agree": 1, "disagree": 0}}, "all methods": {"on_each_member's_sign": {"agree": 2, "disagree": 0}, "on_each_pair's_order": {"agree": 1, "disagree": 0}}, "HSE06-D3(BJ) against r²SCAN+rVV10": {"on_each_member's_sign": {"agree": 2, "disagree": 0}, "on_each_pair's_order": {"agree": 1, "disagree": 0}, "mean_difference": 0.05, "mean_absolute_difference_as_percent_of_the_mean_size": 3.4, "mean_absolute_difference_in_changes_between_members_as_percent_of_their_mean_size": 3.4}, "rev-vdW-DF2 against r²SCAN+rVV10": {"on_each_member's_sign": {"agree": 2, "disagree": 0}, "on_each_pair's_order": {"agree": 1, "disagree": 0}, "mean_difference": 0.075, "mean_absolute_difference_as_percent_of_the_mean_size": 15.1, "mean_absolute_difference_in_changes_between_members_as_percent_of_their_mean_size": 15.1}, "ωB97M-V against r²SCAN+rVV10": {"on_each_member's_sign": {"agree": 2, "disagree": 0}, "on_each_pair's_order": {"agree": 1, "disagree": 0}, "mean_difference": 0.08, "mean_absolute_difference_as_percent_of_the_mean_size": 5.4, "mean_absolute_difference_in_changes_between_members_as_percent_of_their_mean_size": 4.0}, "RPBE against r²SCAN+rVV10": {"on_each_member's_sign": {"agree": 2, "disagree": 0}, "on_each_pair's_order": {"agree": 1, "disagree": 0}, "mean_difference": 0.135, "mean_absolute_difference_as_percent_of_the_mean_size": 52.0, "mean_absolute_difference_in_changes_between_members_as_percent_of_their_mean_size": 52.0}}}]}